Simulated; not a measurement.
{"material": "amorphous Ta₈₇Hf₇Ti₆ oxide", "family": "optical oxide films and glasses", "design": {"base": "Ta", "second": "Hf", "second_percent": 7, "third": "Ti", "third_percent": 6, "fourth": null, "fourth_percent": 0}, "nominal_atomic_percent": {"Hf": 2.04, "O": 70.89, "Ta": 25.33, "Ti": 1.75}, "method": "One cell of this glass, which learned potentials quenched from the melt and DFT then relaxed. One cell's values scatter about the glass's. Springs kept the hot anions from pairing. So fast a quench leaves more disorder than a real glass has, and the composition may really crystallise or unmix. VASP then calculated the cells in r²SCAN+rVV10 at one k-point, without spin. A cell counts as relaxed if no force is over 0.15 eV/Å. A learned potential proposes how the ions follow a strain or a field, and directions in which it slides are pinned. That can leave one cell's modulus a fifth too high. The moduli are Voigt's averages, an upper bound. Neighbours are counted within 1.32 times the cation's usual distance to its three nearest anions, and their means are over the cations. The mean bond length averages each kind of bond's median. The formation energy is from the elements' crystals and molecules, whose runs had their own cutoff and k-meshes, with no correction. The electrons' responses are plain r²SCAN's. The spectrum is of independent electrons on a finer mesh, with the empty bands raised by HSE06's shift. Tauc's line is fitted where α is 30,000 to 200,000 per cm, and no gap is given where it ends well below the cells' lowest transitions. The index is at 633 nm, from ε∞ in a finite field, with that spectrum's dispersion.", "check_against_measurements": {"summary": "Against measurements on dense films and bulk glasses of oxides and oxynitrides, this method's mean error, and its root-mean-square error in a change, were: density 1% low and 5% (45 cases); Young's modulus 18% low and 21% (29 cases); index 1% high and 3% (34 cases); dielectric constant κ 3% low and 37% (76 cases); Tauc gap 13% low and 23% (31 cases, and 1 with no value). Over amorphous materials of all sorts, they were 1% high and 2% for 50 bond lengths, and 1% high and 13% for 53 coordination numbers. No formation energy or thermal conductivity was compared.", "properties": {"density": {"bar": "met", "least_change_taken_as_resolved": "12%"}, "Young's modulus": {"bar": "missed, with an error in a change of 21% (23% among films), against a bar of 11% and 64% for predicting no change", "least_change_taken_as_resolved": "26%"}, "refractive index": {"bar": "missed, with an error in a change of 4.1% among films, against a bar of 3.5% and 19% for predicting no change", "least_change_taken_as_resolved": "7%"}, "dielectric constant κ": {"bar": "missed, with an error in a change of 37% (45% among films), against a bar of 15% and 90% for predicting no change", "least_change_taken_as_resolved": "57%"}, "Tauc gap": {"bar": "missed, with an error in a change of 23%, against a bar of 9% and 39% for predicting no change", "least_change_taken_as_resolved": "26%"}, "mean bond length": {"bar": "missed, with an error in a change of 2.7% among films, against a bar of 2% and 22% for predicting no change", "least_change_taken_as_resolved": "4%"}, "mean coordination number": {"bar": "missed, with an error in a change of 13% (15% among films), against a bar of 10% and 69% for predicting no change", "least_change_taken_as_resolved": "17%"}}}, "atoms_in_the_cell": {"Hf": 2, "O": 73, "Ta": 26, "Ti": 2}, "density_g_per_cm3": 7.604, "youngs_modulus_gpa": 109.729, "mean_coordination": 5.7, "mean_bond_length_angstrom": 1.963, "formation_energy_ev_per_atom": -3.079, "static_dielectric_constant": 20.524, "refractive_index": 2.156, "tauc_gap_ev": 4.508, "bulk_modulus_gpa": 75.129, "shear_modulus_gpa": 43.662, "electronic_dielectric_constant": 4.446, "hse06_gap_between_levels_at_gamma_ev": 4.5, "failures": [], "structure_from_the_learned_potential": {"cubic_cell_side_angstrom": 11.258, "positions_angstrom": {"Hf": [[4.398, 10.927, 6.214], [3.688, 1.885, 1.929]], "O": [[1.333, 6.373, 1.763], [2.294, 9.253, 0.948], [10.749, 11.192, 6.452], [1.75, 0.001, 9.958], [5.411, 7.69, 4.255], [7.899, 7.394, 4.998], [9.857, 8.722, 7.547], [8.147, 0.94, 7.45], [9.262, 4.975, 5.409], [3.665, 11.239, 2.745], [6.33, 4.8, 5.161], [8.687, 8.427, 10.313], [0.904, 3.995, 0.814], [6.004, 10.336, 5.157], [1.804, 1.229, 1.459], [9.214, 8.221, 1.548], [0.919, 9.045, 5.511], [4.454, 8.991, 7.022], [4.217, 5.8, 2.011], [9.833, 5.403, 1.323], [11.146, 7.636, 11.107], [1.755, 3.259, 9.562], [10.88, 6.822, 6.186], [11.192, 10.44, 0.548], [2.639, 7.694, 3.89], [4.517, 8.734, 2.058], [7.934, 5.859, 7.562], [8.537, 2.694, 1.081], [7.104, 6.246, 2.71], [7.086, 1.628, 10.047], [6.396, 7.568, 0.604], [8.254, 4.027, 3.262], [7.325, 1.211, 2.753], [1.002, 8.723, 9.191], [7.283, 2.364, 5.037], [2.473, 6.729, 6.191], [1.154, 5.201, 4.637], [6.076, 7.464, 8.917], [3.893, 4.197, 5.515], [4.846, 2.494, 3.521], [11.013, 1.588, 8.728], [2.897, 5.579, 10.79], [4.529, 2.399, 9.218], [5.043, 6.496, 6.634], [1.069, 10.182, 3.219], [3.114, 4.674, 8.015], [6.72, 3.227, 7.457], [10.753, 1.654, 0.267], [8.09, 10.882, 0.686], [7.363, 9.64, 7.778], [4.914, 1.648, 6.339], [5.37, 1.354, 0.921], [9.897, 0.721, 2.791], [10.244, 3.988, 10.264], [6.391, 9.787, 10.475], [7.108, 9.17, 2.628], [9.972, 10.474, 9.262], [10.142, 6.476, 8.851], [5.302, 11.201, 8.14], [3.593, 3.375, 0.455], [2.425, 3.508, 2.87], [8.652, 10.025, 5.289], [9.57, 3.633, 7.656], [1.508, 3.014, 5.801], [3.887, 9.237, 9.647], [5.337, 4.881, 9.399], [9.659, 2.138, 5.216], [3.547, 9.662, 4.788], [10.69, 3.162, 2.869], [2.395, 0.137, 6.343], [10.925, 7.464, 3.423], [0.492, 4.777, 7.536], [0.937, 1.238, 4.042]], "Ta": [[11.131, 0.338, 10.202], [10.347, 3.571, 0.916], [3.573, 4.047, 9.785], [2.237, 9.487, 10.355], [5.774, 9.356, 8.841], [0.042, 3.419, 8.867], [7.774, 5.543, 4.341], [7.226, 1.28, 0.826], [3.972, 7.808, 5.548], [0.863, 7.229, 4.817], [10.696, 7.025, 1.532], [7.199, 9.089, 4.458], [8.759, 2.222, 3.506], [7.727, 8.978, 0.604], [3.017, 9.529, 2.803], [6.081, 1.738, 8.497], [9.054, 10.34, 7.125], [0.31, 0.306, 2.071], [5.511, 7.12, 2.207], [5.41, 3.031, 5.151], [0.938, 10.94, 5.334], [9.848, 5.564, 7.136], [6.119, 5.872, 8.001], [2.504, 4.993, 1.306], [2.272, 4.679, 6.314], [10.331, 8.227, 9.391]], "Ti": [[8.472, 2.498, 6.566], [1.009, 3.173, 4.006]]}}, "structure_relaxed_by_dft": {"cubic_cell_side_angstrom": 11.137, "positions_angstrom": {"Hf": [[4.339, 10.812, 6.136], [3.697, 1.808, 1.931]], "O": [[1.439, 6.478, 1.714], [2.186, 9.18, 1.004], [10.568, 11.076, 6.421], [1.513, 10.913, 9.97], [5.442, 7.601, 4.198], [8.018, 7.278, 4.772], [9.578, 8.562, 7.345], [7.92, 1.07, 7.227], [8.759, 4.614, 5.66], [3.671, 11.115, 2.841], [6.291, 4.826, 4.631], [8.648, 8.229, 10.15], [0.828, 4.081, 0.95], [5.895, 10.193, 5.007], [1.841, 1.19, 1.464], [9.241, 8.375, 1.478], [0.822, 8.853, 5.536], [4.417, 8.857, 6.952], [4.227, 5.701, 2.068], [9.892, 5.694, 1.125], [0.262, 7.973, 10.857], [1.76, 3.265, 9.581], [10.611, 6.536, 6.03], [10.941, 10.409, 0.806], [2.595, 7.524, 3.889], [4.415, 8.594, 2.042], [7.862, 5.906, 7.731], [8.373, 2.669, 1.181], [7.145, 6.117, 2.477], [7.021, 1.723, 9.821], [6.327, 7.471, 0.491], [8.922, 4.162, 3.053], [7.133, 1.161, 2.614], [0.965, 8.608, 8.658], [7.326, 2.462, 4.801], [2.409, 6.61, 6.174], [1.076, 5.024, 4.617], [5.874, 7.355, 8.801], [3.867, 4.193, 5.46], [4.847, 2.5, 3.466], [10.917, 1.527, 8.789], [2.88, 5.565, 10.722], [4.47, 2.371, 9.059], [5.058, 6.346, 6.517], [1.027, 10.121, 3.267], [3.21, 4.665, 7.985], [6.396, 3.499, 7.254], [10.597, 1.7, 0.406], [8.102, 10.821, 0.492], [7.181, 9.585, 7.741], [5.046, 1.607, 6.211], [5.24, 1.216, 0.763], [9.591, 0.47, 3.05], [9.99, 3.894, 10.317], [6.244, 9.725, 10.407], [7.026, 9.052, 2.488], [9.761, 10.339, 9.124], [10.216, 6.305, 8.851], [5.16, 11.102, 8.07], [3.594, 3.357, 0.52], [2.436, 3.447, 2.896], [8.479, 9.951, 5.247], [9.446, 3.531, 7.759], [1.657, 2.879, 5.787], [3.701, 9.012, 9.597], [5.364, 4.817, 9.528], [9.727, 2.219, 5.084], [3.441, 9.484, 4.796], [10.754, 2.64, 2.678], [2.358, 0.117, 6.351], [10.811, 7.373, 3.366], [0.501, 4.58, 7.492], [0.95, 1.185, 4.093]], "Ta": [[10.829, 0.257, 10.292], [10.122, 3.752, 1.09], [3.603, 3.99, 9.781], [1.975, 9.111, 10.238], [5.539, 9.211, 8.795], [0.016, 3.335, 8.965], [7.909, 5.497, 4.076], [7.094, 1.251, 0.658], [3.961, 7.652, 5.495], [0.83, 7.11, 4.796], [10.763, 7.282, 1.428], [7.113, 8.967, 4.33], [8.647, 2.092, 3.31], [7.656, 8.885, 0.472], [2.906, 9.44, 2.793], [6.012, 1.775, 8.225], [8.805, 10.319, 7.081], [0.222, 0.596, 2.181], [5.498, 7.055, 2.133], [5.394, 3.14, 5.069], [0.9, 10.766, 5.338], [9.67, 5.426, 7.204], [6.031, 5.662, 7.968], [2.503, 4.978, 1.357], [2.24, 4.603, 6.374], [10.255, 8.16, 9.051]], "Ti": [[8.543, 2.655, 6.292], [1.068, 3.13, 4.061]]}}, "run_times": ["melt and quench on the learned potential PET-MAD-S 1.6 (with VASP's single points, to correct its pressure), 6 runs (100 to 103 atoms): 3,944 to 8,437 s each on 4 vCPUs (AMD EPYC, Intel Xeon).", "r²SCAN+rVV10 relaxation in VASP, 6 runs (100 to 103 atoms): 637 to 2,252 s each on 16 vCPUs (AMD EPYC, Intel Xeon).", "r²SCAN response to a field in VASP, 4 runs (100 to 103 atoms): 1,394 to 4,091 s each on 16 vCPUs (AMD EPYC, Intel Xeon).", "r²SCAN+rVV10 force constants in VASP, 4 runs (100 to 103 atoms): 551 to 1,047 s each on 16 vCPUs (AMD EPYC, Intel Xeon).", "r²SCAN+rVV10 elastic constants in VASP, 6 runs (100 to 103 atoms): 1,020 to 2,261 s each on 16 vCPUs (AMD EPYC, Intel Xeon).", "HSE06 levels in VASP, 4 runs (100 to 103 atoms): 325 to 398 s each on 16 vCPUs (AMD EPYC, Intel Xeon).", "r²SCAN optical spectrum in VASP, 4 runs (100 to 103 atoms): 547 to 878 s each on 16 vCPUs (AMD EPYC, Intel Xeon)."]}